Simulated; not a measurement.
{"formula": "AgNbO(SeO3)2", "space_group": "Cmcm", "property": "large polarons", "method": {"name": "r²SCAN+rVV10, by Fröhlich's model and Feynman's solution of it, from the band masses, the Born charges and the vibrations at Γ, with the response to a field in r²SCAN", "program": "dft", "known_error": "In our tests on six simple semiconductors and halides, the electrons' coupling lay within 20% of the value that follows from measurements in five (listed by Devreese, arXiv:cond-mat/0004497) and was half of it in CuCl (whose measured phonon we took from memory), and holes, edges of d or f bands and compounds of Pb, Bi or Po weren't tested."}, "notes": ["The remaining notes are on the crystal's structure and ground state.", "r²SCAN+rVV10 puts Cu's and Ag's filled d levels too high, so such a compound's gap is typically 0.8 to 1.5 eV too narrow, and can close."], "caution": "Some of these results are doubtful; see the notes after them.", "values": {"electron_frohlich_coupling": null, "electron_polaron_binding_meV": null, "electron_polaron_mass_m_e": null, "hole_frohlich_coupling": null, "hole_polaron_binding_meV": null, "hole_polaron_mass_m_e": null, "mean_longitudinal_polar_phonon_meV": null}, "structure": {"cell": {"a": 10.691, "b": 7.748, "c": 7.288}, "sites": [["Ag", "4a", 0, 0, 0], ["Nb", "4b", 0, 0.5, 0], ["Se", "8g", 0.2127, 0.2351, 0.25], ["O", "4c", 0, 0.5829, 0.25], ["O", "8g", 0.1462, 0.0406, 0.25], ["O", "16h", 0.1318, 0.3287, 0.0665]], "relaxed_in": "r²SCAN+rVV10", "starting_structure": "a measured one from the Crystallography Open Database"}, "ground_state": {"method": "r²SCAN+rVV10", "program": "dft", "energy_above_hull_meV_per_atom": 0, "magnetic_order": "none"}, "notes_on_the_results": {"notes": ["A vibration at Γ is imaginary, at 113i cm⁻¹, so the crystal would distort. That vibration's kinetic energy is 76% Nb and 15% O. The model can't be solved with that vibration. ε∞, which doesn't depend on the vibrations, is 4.70."]}, "run_times": {"this_property": ["r²SCAN+rVV10 finite-difference Γ-point phonons with their ground state (22 atoms, 48 k-points): 2.2 min on 16 vCPUs (AMD EPYC).", "r²SCAN DFPT permittivity and Born charges with their ground state (22 atoms, 48 k-points, further k-points of its own for the field's response): 42 s on 16 vCPUs (AMD EPYC).", "r²SCAN+rVV10 single point with band energies (22 atoms, 36 k-points, bands at 91 k-points): 13 s on 16 vCPUs (AMD EPYC).", "Together these used 51 vCPU-minutes."]}}